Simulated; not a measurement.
{"step": "H2O2* + Cl* → OOH* + HCl*", "covered_by": "Cl*, 8 in the cell, or 7.8 a nm²", "face": "Ir(111)", "about": "Part of a network of reactions for the thermal atomic layer deposition of Ir on itself. The slab was cut from the crystal at rev-vdW-DF2's lattice (a = 3.859 Å), and is 11.1 Å thick, with its lowest 67% of atoms held. In rev-vdW-DF2's tests of this slab with Cl, CO and an adatom, a finer k-mesh than the energies' moved an energy of adsorption by up to 0.02 eV (1.0%), a wider cell (where the site was the same) by 0.05 eV (2.3%), and more held layers by 0.06 eV (2.9%), where the percentages are of those energies' mean size.", "method": "Plane-wave PAW DFT in our DFT code. rev-vdW-DF2 made the structures and vibrations, from starts that learned potentials proposed, and r²SCAN+rVV10, optB88-vdW and RPBE are single points on those structures. optB88-vdW is close kin to rev-vdW-DF2, so their agreement shows little. RPBE has no dispersion, so it binds large fragments too weakly, to the slab and to each other. A star marks what is adsorbed. Energies are electronic, with no zero-point energy unless they say so. PET-MAD ran with D3 dispersion. The slab is Ir96, with its lowest 64 atoms held, in a cell of 1.03 nm² by 30 Å, with a dipole correction. Its k-mesh is 2×2 shifted for structures and 3×3 shifted for energies, which are extrapolated from a Gaussian smearing of 0.2 eV. Each energy had a search for lower electronic states. rev-vdW-DF2's also tested for a magnet, and the other methods have spin only where it found one. In a bond or a structure the slab's atoms are marked (s) and the layer's (l), and z is from the slab's highest atom under the layer alone. Atoms count as bonded within 1.22 times the sum of their covalent radii plus 0.1 Å, and hollows of different stacking aren't told apart. Wavenumbers are with the slab held still, so by the reduced mass the stretch of a bond to one of its atoms is too low, by up to about half where that atom is much the lighter. The layer is held still too, so the stretch of a heavy atom's bond to one of its light atoms can be several times too low. The layer's copies are spectators, and whatever the equation names is added to them. Every structure has that same count, which stay whole on the slab but are arranged anew, and its energy is taken against the layer alone, as its own search arranged it, which needn't be the lowest way. What is added can squeeze the spectators into the rest of a small cell, which can cost more than on a wide face at this coverage. Only a metal atom that is added, bare or in a complex, may bond to spectators, and not if one of its ligands is their like. Any other bond to one counts as another species, and so as another step. Whether such a layer would form, or last at a process's temperature, isn't tested here. Each reactant and product is at its lowest found, in a cell of its own with the whole layer.", "the_layer_alone_in_rev-vdW-DF2": {"copies_by_their_bonds": {"Cl to 1 Ir": 4, "Cl to 3 Ir": 4}}, "search": "The learned potential PET-MAD began 18 scans and 40 guesses with the bonds half made, tried tops in 64 further arrangements of the spectators, and refined the lowest. DFT tried 2 of its lowest paths, and a lower one may exist. Moves between sites, of the spectators too, are taken to be faster than the step.", "known_errors": ["Against 15 barriers of small molecules on Ru, Rh, Ir and NiAl, derived from measurements (three are those of functionals that match molecular beams, one of them RPBE), the mean absolute error was 0.41 eV (46% of the mean size) in rev-vdW-DF2, 0.50 (55%) in r²SCAN+rVV10, 0.35 (39%) in optB88-vdW and 0.16 (18%) in RPBE. On average rev-vdW-DF2 put the 7 from the gas 0.56 eV (77%) too low, the 5 splittings on the surface 0.29 eV (31%) too low and the 3 recombinations 0.28 eV (22%) too high. In rev-vdW-DF2, 29 differences between them of over 0.2 eV (0.87 on average) were 58% off, and 86% had the right sign. So rev-vdW-DF2 missed our pass mark (0.2 eV and 25%, with differences under 50% off and 85% right in sign). RPBE met it. Trends between faces are barely tested. No measured case had a halogen, a precursor or a large ligand, or was on Mo or a silicide.", "That check is of clean faces. Among spectators only two values were checked, water's binding among O on Ru and CO's barrier to burning among O on Rh (with 0.44 of a layer, against the measured 0.5), and the mean absolute error was 0.18 eV (20% of the mean size) in rev-vdW-DF2, 0.33 (37%) in r²SCAN+rVV10, 0.18 (21%) in optB88-vdW and 0.27 (30%) in RPBE. These are too few for a pass.", "A lower arrangement may exist. A fragment that is no step's reactant has seldom had such a start.", "Of 161 random states and tops on covered faces, a search twice as long from another seed found one lower by over 0.1 eV for 29 (18%), by 1.12 eV at most, and only a higher one for 25. It found one for 1 of the 2 that had none.", "In 14 random cases with no spin in the narrower cells, VASP's r²SCAN+rVV10 gave the saddles' heights over their two ends within 0.008 eV of this program's on average (1.0% of their mean size), and 0.04 eV at worst."], "outcome": "The top is a saddle that was converged on DFT's forces, with a negative curvature along its mode. DFT relaxations from its two sides gave the structures before and after it. Those could stop at 0.05 eV/Å, so either may be a shelf and no true minimum. The saddle's mode hardly changes the reacting O–H or H–Cl distance, so it's mainly another motion, such as a turn, a slide or an approach to the slab.", "top_above_the_reactants_eV": {"covered": {"rev-vdW-DF2": 1.12, "r²SCAN+rVV10": 1.3, "optB88-vdW": 1.17, "RPBE": 1.16, "range": "0.18 eV, 15% of their mean size (0.18 eV without RPBE)"}}, "rates": {"about": "By transition-state theory, at kT/h over the highest in free energy of the top and the two sides, with no tunnelling, diffusion or count of equivalent paths. Where two fragments meet, a constant is per site, and is to be multiplied by both coverages. The adsorbate's atoms vibrate harmonically on a rigid slab, with imaginary modes and those under 50 cm⁻¹ raised to that, which understates the entropy of what is loosely bound. They leave out the layer's own vibrations and the entropy of its arrangements. The products apart have no energy here, so no rise to them is counted.", "°C": [200, 300, 400], "forward": {"rev-vdW-DF2_zero_point_change_to_the_top_eV": -0.04, "rev-vdW-DF2_prefactor_over_the_top_at_300_°C_per_s": "2.2e+12", "log10_rate_constant_per_s": {"rev-vdW-DF2": [0.9, 2.9, 4.3], "r²SCAN+rVV10": [-1.0, 1.3, 2.9], "optB88-vdW": [0.4, 2.5, 3.9], "RPBE": [0.4, 2.5, 4.0], "range": [1.9, 1.6, 1.4], "range_without_RPBE": [1.9, 1.6, 1.4]}}}, "in_rev-vdW-DF2": {"apart": {"H2O2*": "O to 1 Ir", "Cl*": "Cl to 2 Ir", "HCl*": "it lies clear of the slab"}, "along_the_path": {"before": {"eV_against_the_top_on_the_structures_mesh": -0.06, "parting_O1–H2_Å": 1.03, "forming_H2–Cl5_Å": 1.8, "bonded": "O to 1 Ir; Cl to 1 Ir"}, "top": {"eV_against_the_top_on_the_structures_mesh": 0.0, "parting_O1–H2_Å": 1.07, "forming_H2–Cl5_Å": 1.71, "bonded": "O to 1 Ir"}, "after": {"eV_against_the_top_on_the_structures_mesh": -0.27, "parting_O1–H2_Å": 1.88, "forming_H2–Cl5_Å": 1.31, "bonded": "O to 1 Ir"}}, "at_the_top": {"bonds_to_the_slab_Å": {"O1–Ir(s)": [2.12]}, "own_bonds_Å": {"O1–H2": 1.07, "O1–O3": 1.46, "O3–H4": 1.0}, "bader_charge_e": -0.42, "bader_charges_e": {"O1": -0.57, "H2": 0.57, "O3": -0.52, "H4": 0.57, "Cl5": -0.48}, "work_function_eV": {"the_layer_alone": 6.01, "with_it": 6.12}, "wavenumbers_cm-1": "24 123 134 175 193 210 275 445 546 797 877 1307 1411 1985 3249", "to_the_nearest_spectators_Å": ["H4–Cl(l) 2.11", "O3–Cl(l) 2.75", "Cl5–Cl(l) 3.12"], "structure_Å": "O1 0.00 0.00 2.09; H2 -0.81 -0.62 2.42; O3 1.02 -0.29 3.08; H4 1.41 0.62 3.15; Cl5 -2.30 -1.42 2.71; Ir(s) 0.27 -0.07 -0.01; Cl(l) 1.41 2.57 2.33; Cl(l) 3.06 -1.64 1.81; Cl(l) -0.20 -3.61 1.95"}}, "notes": ["OOH* has no energy on this layer, as no state was found in which both stay whole, with no bond between them that would count as another species.", "HCl* is bound differently on the clean face (Cl to 1 Ir), so the two faces' values are of unlike states."], "doubts": ["Some of these results are doubtful; see the notes after them."], "notes_on_the_results": {"doubts": ["On a rigid slab the saddle has no imaginary mode, so its lowest one is left out of the rates."]}, "run_times": ["a search for a fragment's layers with the learned potential PET-MAD (112 atoms): 2,053 s on 16 vCPUs (AMD EPYC).", "anneals by molecular dynamics, and relaxations with a learned potential, and not DFT (104 atoms): 101 s on one shared H100.", "relaxations with a learned potential, and not DFT (104 atoms): 1 s on one shared H100.", "rev-vdW-DF2 relaxation of a slab in our DFT code, 5 runs (104 atoms): 65 to 174 s each on 16 vCPUs (AMD EPYC).", "rev-vdW-DF2 single point on a slab in our DFT code, with a search for lower electronic states, 4 runs (104 to 109 atoms): 75 to 780 s each on 16 vCPUs (AMD EPYC).", "a search for a fragment's poses with the learned potential PET-MAD (100 atoms): 318 s on 16 vCPUs (AMD EPYC).", "a search for a step's saddles with the learned potential PET-MAD, 2 runs (101 to 109 atoms): 2,956 to 5,967 s each on 16 vCPUs (AMD EPYC, Intel Xeon).", "a search for a fragment's poses among spectators with the learned potential PET-MAD (108 atoms): 789 s on 16 vCPUs (Intel Xeon).", "rev-vdW-DF2 search for a saddle and its ends in our DFT code, with the learned potential PET-MAD choosing the steps (109 atoms): 1,084 s on 16 vCPUs (AMD EPYC).", "r²SCAN+rVV10 single point on a slab in our DFT code, with a search for lower electronic states, 2 runs (104 to 109 atoms): 240 to 359 s each on 16 vCPUs (AMD EPYC).", "optB88-vdW single point on a slab in our DFT code, with a search for lower electronic states, 2 runs (104 to 109 atoms): 100 to 101 s each on 16 vCPUs (AMD EPYC).", "RPBE single point on a slab in our DFT code, with a search for lower electronic states, 2 runs (104 to 109 atoms): 64 to 87 s each on 16 vCPUs (AMD EPYC).", "rev-vdW-DF2 force constants of an adsorbate by finite differences in our DFT code (109 atoms): 911 s on 16 vCPUs (AMD EPYC)."]}